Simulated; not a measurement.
{"formula": "Ba3Rh4Ge4", "space_group": "I-43m", "property": "vacancy", "of": {"defect": "Rh vacancy", "charge": 0}, "method": {"name": "r²SCAN supercell, relaxed in a fixed cell", "program": "dft", "known_error": "In 25 pure metals the vacancy's energy was 0.3 eV from the measured one on average and up to 1.1 eV off; no alloy or metallic compound was checked, and of magnetic compounds only two oxides, whose O vacancies were 0.3 and 0.9 eV too high."}, "notes": ["It is in a supercell of 55 atoms that repeats every 11.1 Å.", "In the compound the chemical potential of Rh is at most its element's, and wherever it is lower, the vacancy costs less by as much."], "structure": {"cell": {"a": 7.877}, "sites": [["Ba", "6b", 0, 0.5, 0.5], ["Rh", "8c", 0.1302, 0.1302, 0.1302], ["Ge", "8c", 0.3145, 0.3145, 0.3145]], "relaxed_in": "r²SCAN", "starting_structure": "a calculated one from the Alexandria database"}, "values": {"formation_energy_with_its_atom_put_in_its_element_eV": 1.71, "the_same_with_no_atom_moved_eV": 2.2, "element_as": "fcc Rh (space group Fm-3m)", "change_of_net_moment_muB": 0.0}, "ground_state": {"method": "r²SCAN", "program": "dft", "energy_above_hull_meV_per_atom": 98, "magnetic_order": "none"}, "notes_on_the_results": {"notes": ["Relaxing moves the nearest atoms: 4 Ge by 0.21 Å outwards on average; 3 Rh by 0.01 Å inwards on average.", "A learned potential (PET-OMat) gave DFT its first guess. It also pushed the atoms around this vacancy to look for other minima, and the lowest that it reached in that way led DFT to a higher form. Also relaxed: the same site from a pushed guess, 0.05 eV higher (its largest move is Ge's 2.70 Å and its shortest new contact is Ge–Ge at 2.67 Å)."]}, "run_times": {"this_property": ["The learned potential PET-OMat, relaxations of a supercell with a vacancy (54 atoms, 1 defect position): 27 s on 16 vCPUs (AMD EPYC).", "r²SCAN relaxation in a fixed cell, 3 runs (16 k-points): from 71 s (55 atoms, 4 steps) to 2.4 min (54 atoms, 5 steps) on 16 vCPUs (Intel Xeon), summing to 4.8 min.", "r²SCAN single point, 7 runs (54 atoms): from 41 s (16 k-points) to 6.3 min (128 k-points) on 16 vCPUs (Intel Xeon), summing to 20 min.", "r²SCAN single point, 2 runs (11 atoms): 23 s (80 k-points) and 95 s (640 k-points) on 4 vCPUs (Intel Xeon).", "Together these used 6.8 vCPU-hours.", "Its runs, timed or not, include those on the perfect crystal, but not any shared ones behind its element's energy."]}}